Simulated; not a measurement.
{"formula": "Fe3Pt", "space_group": "Pm-3m", "property": "relaxed structure and ground state", "method": {"name": "OFR2", "program": "VASP 6.6.1", "in_general": "The crystal is relaxed with density functional theory in VASP, a plane-wave PAW code, using OFR2, a meta-GGA functional that takes the density's Laplacian in place of the orbitals' kinetic energy, with spin. DFT starts from a learned potential's guess (PET-MAD or PET-OMat) where that lies near the starting structure, and from the starting structure too where the guess goes far. A few collinear magnetic orders are tried wherever a moment survives, and the relaxation keeps the starting symmetry unless such an order lowers it. All this is at 0 K, for perfectly ordered crystals, without zero-point energy, spin–orbit coupling, a Hubbard U or long-range dispersion forces. VASP gives the energies, forces and stresses, and our own optimiser moves the atoms and the cell, with the stress corrected for the finite cutoff. In our tests 14 of 17 magnets with up to four atoms gave a result, for 4 to 38 core-hours each, and most larger ones hadn't after three hours on 16 CPUs. Its stress missed its energy's slope by enough to move the volumes of elemental H, Mn and Fe by 4 to 5%, and its forces on Zr were noisy by up to 0.08 eV/Å. Two elements that it doesn't take here converged in it to energies that seem too low by over 0.1 eV per atom, and a compound could do the same.", "caveats": ["In our tests this functional took one or more elements, which it isn't run on, to energies that seem too low by over 0.1 eV per atom. A compound could do the same."]}, "values": {"volume_Å3_per_atom": 12.65, "density_g_per_cm3": 11.9, "formation_energy_eV_per_atom": -0.055, "band_gap_eV": 0.0, "magnetic_order": "ferromagnetic", "net_spin_moment_μB_per_formula_unit": 8.6, "largest_atomic_spin_moment_μB": 2.81}, "structure": {"cell": {"a": 3.699}, "sites": [["Fe", "3c", 0, 0.5, 0.5], ["Pt", "1a", 0, 0, 0]], "relaxed_in": "OFR2", "starting_structure": "a measured one from the Crystallography Open Database", "before_relaxation": {"space_group": "Pm-3m", "cell": {"a": 3.73}, "sites": [["Fe", "3c", 0, 0.5, 0.5], ["Pt", "1a", 0, 0, 0]]}}, "measured": ["Measured at an unlisted temperature: a = 3.730 Å (Buschow et al., Journal of Magnetism and Magnetic Materials 38, 1, 1983; COD 1523353). The relaxed volume is 2.5% smaller."], "notes_on_the_results": {"notes": ["Relaxed Fe₃Pt: space group Pm-3m, 4 atoms in the primitive cell, 12.65 Å³ per atom, 11.90 g/cm³", "Neighbours: Fe has 8 Fe at 2.62 Å and 4 Pt at 2.62 Å [cuboctahedron]. Pt has 12 Fe at 2.62 Å [cuboctahedron]. The shortest Pt–Pt distance is 3.70 Å.", "Formation energy: −0.055 eV per atom, from ferromagnetic bcc Fe (space group Im-3m) and fcc Pt (space group Fm-3m).", "Magnetism: ferromagnetic, with a net moment of 8.60 μB per formula unit (μ₀M = 1.981 T). The moments within atomic spheres, whose radii are about 0.4 of each atom's shortest bond and so grow with it, are Fe 2.81, Pt 0.40 μB.", "This is the lowest state found from nine collinear starts. On the structure relaxed from parallel spins, rougher runs with fewer k-points give the states these energies in meV per Fe, by the share of Fe–Fe pairs that are opposed: parallel, 0; 1/3 at 2.62 Å and 1/3 at 3.70 Å, +53; 1/4 at 2.62 Å and half at 3.70 Å, +71; 2/3 at 2.62 Å and 1/3 at 3.70 Å, +74. With each relaxed and with the full k-points, the best other state lies 50 meV per Fe higher. The list leaves out further states, from +90 up.", "Band gap (OFR2): none, so it is a metal. The density of states at the Fermi level, averaged over about 0.1 eV, is 1.08 per eV per atom. Its spin polarisation is 71%, in favour of the minority spin."]}, "run_times": {"this_calculation": ["VASP, OFR2 single point, 9 runs (light settings): from 49 s (4 atoms, 500 k-points) to 6.0 min (8 atoms, 216 k-points, spin-polarised) on 4 vCPUs, summing to 27 min.", "VASP, OFR2 single point, 4 runs (spin-polarised): from 3.9 min (8 atoms, 250 k-points, light settings) to 22 min (16 atoms, 256 k-points) on 16 vCPUs, summing to 41 min.", "The learned potential PET-OMat, finite-difference Hessian to precondition DFT's relaxation, 7 runs: from 6 s (4 atoms) to 9 s (8 atoms) on 4 vCPUs (AMD EPYC), summing to 57 s.", "VASP, OFR2 relaxation, 6 runs (spin-polarised): from 11 min (4 atoms, 500 k-points, 5 steps) to 33 min (16 atoms, 108 k-points, 5 steps) on 16 vCPUs, summing to 2.1 h.", "VASP, OFR2 relaxation (16 atoms, 256 k-points, spin-polarised, 3 steps): 54 min on 32 vCPUs (Intel Xeon).", "VASP, OFR2 single point with band energies (4 atoms, 2,000 k-points, bands at 85 k-points, spin-polarised): 9.1 min on 16 vCPUs (AMD EPYC).", "Together these used 77 vCPU-hours."]}}